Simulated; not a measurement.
{"material": "TiAl₂ on β-Ga₂O₃(010)", "family": "contacts to zinc oxide and gallium oxide", "design": {"semiconductor": "beta-Ga2O3", "face": "(010)", "contact": "TiAl2"}, "name": "TiAl₂ on β-Ga₂O₃(010)", "semiconductor": "beta-Ga2O3", "semiconductor_face": "(010)", "contact": "TiAl2", "contact_structure": "relaxed from COD 1528043", "contact_space_group": "Cmmm", "spin": "none, so any magnetic order is left out", "terminating_element": null, "segregated_element": null, "method": "Periodic cells of alternating semiconductor and contact, each with two interfaces and its own orientation of the contact, which takes the strain. The learned potential PET-MAD chose each cell's endings and arrangement. The DFT code then relaxed all but the semiconductor's middle in r²SCAN (PAW, 480 eV). A barrier joins r²SCAN's Fermi level to the bulk's HSE06 band edges through the electrostatic potential in that middle. It and the interface energy are means of the cell's two interfaces. The interface energy is against the bulk semiconductor and the strained contact, whose strain energy is the learned potential's, at the chemical potentials given, which are in the middle of any range that is left free, and against the pure element for any added atoms. That with no reservoir has each cell at the potentials that favour it least, of those that the two crystals allow. A relaxation has settled once its forces are under 0.12 eV/Å and the next step promises under 0.03 eV, or once they are under 0.35 eV/Å and two steps have gained under 0.03 eV.", "check_against_measurements": {"summary": "This method failed its comparison with measurements on such contacts. Against published electron barriers of 28 contacts on ZnO and β-Ga₂O₃, it was 0.57 eV off (root mean square), and 0.28 eV too low on average. The difference between two contacts was 0.75 eV off, which is worse than the 0.25 eV of predicting none, as it makes barriers vary with the metal far more than measured ones do. Compounds and interface energies are unchecked. That comparison came before the search was made to favour stoichiometric faces, and a rerun of most of its cases was still worse than predicting none. The calculated gaps of ZnO and β-Ga₂O₃ are only 2.50 and 4.19 eV, against a measured 3.35 (as quoted in Allen's thesis, University of Canterbury, 2008) and 4.88 (as quoted by Mock et al., Physical Review B 96, 245205, 2017), so hole barriers are probably too low. So these values are this method's, and aren't known to be a real contact's.", "properties": {}}, "notes": ["with one cell, the barrier is that of the arrangement found, and another search could give a different one", "every interface is clean and at 0 K; the search lets the outer 3 to 4 Å of each crystal mix, which for a reactive metal can take up most or all of the contact, as that may be only 11 Å thick", "the search is short and can miss the lowest arrangement, and the barriers have no image lowering or band bending", "the k-mesh is shifted to leave out the zone's centre, so states at a band's very edge aren't sampled; a negative barrier means that the Fermi level lies in the band, and its size is rough", "in choosing the cells, any more or less O than a stoichiometric face has was priced at whichever end of the semiconductor's range of chemical potentials favours it least"], "caution": "Some of these results are doubtful; see the notes after them.", "electron_barrier_eV": 0.0, "hole_barrier_eV": 4.18, "hse06_band_gap_eV": 4.19, "interface_energy_J_per_m2": 0.28, "interface_energy_with_no_reservoir_J_per_m2": 0.97, "values_are": "means over the cells", "cells_without_a_result": 0, "barrier_standard_error_eV": 0.27, "barrier_standard_error_is": "from the 0.27 eV by which such a contact's cells usually scatter", "chemical_potentials_against_the_elements_eV": {"Ga": -2.61, "O": -1.74, "Ti": -0.71, "Al": -0.36}, "cells": [{"contact_face": "(111)", "contact_strains_percent": [3.9, -4.0], "area_angstrom2": 69.1, "formula": "Al34Ga60O93Ti18", "electron_barrier_eV": 0.0, "hole_barrier_eV": 4.18, "interface_energy_J_per_m2": 0.28, "k_mesh": [6, 2, 1], "largest_force_eV_per_angstrom": 0.099, "relaxation_settled": true, "thickest_mixed_layer_angstrom": 0.9, "contact_atoms": 52, "contact_atoms_over_3.6_angstrom_from_the_semiconductors": 26, "structure_from_the_learned_potential": {"lattice_angstrom": [[5.808, 0.0, 0.0], [2.884, 11.902, 0.0], [2.85, 4.962, 35.402]], "species": ["Al", "Ti", "Al", "Ti", "Al", "Al", "Al", "Al", "Al", "Ti", "O", "Ti", "Al", "O", "Al", "Ti", "Ga", "O", "O", "Ga", "O", "Ga", "O", "O", "O", "Ga", "O", "O", "Ga", "Ga", "Ga", "O", "O", "O", "O", "Ga", "O", "O", "O", "O", "O", "Ga", "Ga", "O", "Ga", "Ga", "Ga", "Ga", "Ga", "Ga", "O", "O", "O", "O", "O", "O", "Ga", "Ga", "Ga", "Ga", "O", "O", "O", "O", "O", "O", "Ga", "Ga", "Ga", "Ga", "O", "O", "O", "O", "O", "O", "Ga", "Ga", "Ga", "Ga", "O", "O", "O", "O", "O", "O", "Ga", "Ga", "Ga", "Ga", "O", "O", "O", "O", "O", "O", "Ga", "Ga", "Ga", "Ga", "O", "O", "O", "O", "O", "O", "Ga", "Ga", "Ga", "Ga", "O", "O", "O", "O", "O", "O", "Ga", "Ga", "Ga", "Ga", "O", "O", "O", "O", "O", "O", "Ga", "Ga", "Ga", "Ga", "O", "O", "O", "O", "O", "O", "Ga", "Ga", "O", "Ga", "O", "Ga", "O", "O", "O", "O", "Ga", "O", "O", "O", "Ga", "O", "Ga", "Ga", "O", "O", "O", "O", "O", "Ga", "Ga", "O", "Ga", "O", "Ga", "O", "Ti", "Al", "Al", "Ti", "O", "Ti", "Al", "Al", "Al", "Al", "Al", "Ti", "Al", "Ti", "Al", "Ti", "Ti", "Al", "Al", "Al", "Al", "Al", "Al", "Al", "Al", "Ti", "Ti", "Ti", "Ti", "Al", "Al", "Al", "Al", "Al", "Al", "Al", "Al", "Ti", "Ti"], "cartesian_positions_angstrom": [[5.862, 4.728, -14.494], [2.99, 4.562, -14.54], [4.38, 10.868, -14.414], [7.166, 10.733, -14.64], [4.532, 2.385, -13.668], [2.823, 8.815, -13.498], [5.819, 8.561, -13.694], [1.511, 2.328, -13.579], [7.279, 6.255, -12.842], [4.296, 6.639, -12.706], [5.856, 1.861, -12.393], [5.642, -0.326, -12.375], [2.936, 0.174, -12.199], [2.539, 1.974, -11.97], [2.956, 3.939, -11.872], [4.561, 9.475, -11.547], [7.511, 9.696, -10.763], [4.342, 11.642, -11.011], [4.246, 0.145, -10.903], [5.69, 5.071, -10.901], [4.325, 7.737, -10.733], [2.69, 6.72, -10.657], [1.476, 3.933, -10.684], [4.182, 3.905, -10.557], [7.132, 7.917, -10.36], [1.152, 2.062, -10.618], [5.609, 9.766, -9.669], [8.429, 10.088, -9.104], [4.247, 10.941, -9.183], [4.23, 0.997, -9.245], [5.672, 7.762, -9.135], [5.765, 5.855, -9.173], [5.905, 1.744, -9.16], [2.666, 2.007, -9.16], [2.832, 5.907, -9.022], [3.009, 4.009, -8.991], [4.392, 11.836, -7.625], [4.224, 0.024, -7.656], [4.484, 7.954, -7.638], [7.088, 8.082, -7.611], [1.547, 3.832, -7.629], [5.788, 4.851, -7.638], [2.867, 7.068, -7.596], [4.214, 3.895, -7.543], [7.4, 10.029, -7.497], [1.348, 1.863, -7.57], [4.376, 10.831, -6.061], [4.326, 1.063, -6.092], [2.979, 4.063, -6.031], [5.702, 7.823, -6.063], [2.779, 9.936, -6.054], [5.946, 1.917, -6.103], [5.949, 9.847, -6.117], [2.744, 2.046, -6.095], [2.842, 6.004, -6.098], [5.844, 5.894, -6.119], [5.802, 4.873, -4.557], [2.89, 7.029, -4.557], [7.328, 10.013, -4.557], [1.364, 1.888, -4.557], [4.192, 3.996, -4.557], [4.5, 7.906, -4.557], [1.58, 3.888, -4.557], [7.111, 8.013, -4.557], [4.309, 0.045, -4.557], [4.382, 11.857, -4.557], [4.339, 10.824, -3.038], [4.352, 1.078, -3.038], [2.982, 4.062, -3.038], [5.709, 7.839, -3.038], [2.729, 9.947, -3.038], [5.962, 1.955, -3.038], [5.926, 9.839, -3.038], [2.766, 2.062, -3.038], [2.847, 5.996, -3.038], [5.844, 5.906, -3.038], [5.802, 4.873, -1.519], [2.89, 7.029, -1.519], [7.328, 10.013, -1.519], [1.364, 1.888, -1.519], [4.192, 3.996, -1.519], [4.5, 7.906, -1.519], [1.58, 3.888, -1.519], [7.111, 8.013, -1.519], [4.309, 0.045, -1.519], [4.382, 11.857, -1.519], [4.339, 10.824, 0.0], [4.352, 1.078, 0.0], [2.982, 4.062, 0.0], [5.709, 7.839, 0.0], [2.729, 9.947, 0.0], [5.962, 1.955, 0.0], [5.926, 9.839, 0.0], [2.766, 2.062, 0.0], [2.847, 5.996, 0.0], [5.844, 5.906, 0.0], [5.802, 4.873, 1.519], [2.89, 7.029, 1.519], [7.328, 10.013, 1.519], [1.364, 1.888, 1.519], [4.192, 3.996, 1.519], [4.5, 7.906, 1.519], [1.58, 3.888, 1.519], [7.111, 8.013, 1.519], [4.309, 0.045, 1.519], [4.382, 11.857, 1.519], [4.339, 10.824, 3.038], [4.352, 1.078, 3.038], [2.982, 4.062, 3.038], [5.709, 7.839, 3.038], [2.729, 9.947, 3.038], [5.962, 1.955, 3.038], [5.926, 9.839, 3.038], [2.766, 2.062, 3.038], [2.847, 5.996, 3.038], [5.844, 5.906, 3.038], [5.802, 4.873, 4.557], [2.89, 7.029, 4.557], [7.328, 10.013, 4.557], [1.364, 1.888, 4.557], [4.192, 3.996, 4.557], [4.5, 7.906, 4.557], [1.58, 3.888, 4.557], [7.111, 8.013, 4.557], [4.309, 0.045, 4.557], [4.382, 11.857, 4.557], [4.359, 10.845, 6.09], [4.326, 1.07, 6.072], [2.992, 4.058, 6.064], [5.718, 7.839, 6.022], [2.734, 10.002, 6.108], [5.932, 1.957, 6.091], [5.944, 9.868, 6.089], [2.745, 2.045, 6.123], [2.847, 5.988, 6.104], [5.857, 5.896, 6.091], [1.314, 1.864, 7.555], [7.324, 10.063, 7.567], [4.461, 7.993, 7.516], [5.829, 4.808, 7.567], [7.136, 8.068, 7.587], [2.887, 7.043, 7.609], [1.613, 3.808, 7.634], [4.22, 3.922, 7.628], [4.441, 11.862, 7.662], [4.306, 0.11, 7.668], [5.681, 7.847, 8.941], [5.883, 5.964, 8.985], [5.93, 9.852, 9.073], [2.946, 6.04, 9.143], [3.038, 4.129, 9.138], [2.662, 10.182, 9.205], [4.367, 10.855, 9.224], [4.534, 1.042, 9.21], [0.404, 1.776, 9.263], [3.155, 2.188, 9.672], [1.629, 3.988, 10.439], [7.171, 7.928, 10.544], [4.537, 8.012, 10.531], [7.219, 9.846, 10.591], [6.067, 5.179, 10.632], [4.408, 4.239, 10.735], [3.022, 6.887, 10.829], [4.57, 11.556, 10.936], [1.412, 2.201, 10.997], [4.472, 0.584, 11.13], [4.304, 2.542, 11.624], [5.787, 7.702, 11.806], [5.93, 11.736, 12.198], [3.053, 11.689, 12.288], [3.198, 9.772, 12.617], [4.488, 5.398, 12.672], [1.614, 5.732, 12.807], [7.328, 9.477, 13.388], [5.928, 3.444, 13.602], [4.59, 9.436, 13.676], [3.018, 3.493, 13.663], [1.616, 1.312, 14.245], [4.506, 1.2, 14.337], [5.964, 7.381, 14.482], [3.065, 7.183, 14.498], [5.974, 10.949, 15.326], [1.574, 4.932, 15.364], [4.47, 5.104, 15.422], [3.02, 11.126, 15.393], [7.395, 8.846, 16.23], [2.983, 2.78, 16.266], [4.473, 8.835, 16.3], [5.921, 2.786, 16.249], [1.552, 0.577, 17.188], [5.893, 6.561, 17.148], [2.989, 6.719, 17.242], [4.447, 0.747, 17.248], [2.965, 10.262, 18.095], [4.413, 4.285, 18.076], [1.507, 4.466, 18.082], [5.872, 10.433, 18.154], [4.395, 8.168, 19.041], [5.848, 2.218, 19.018], [7.319, 8.169, 19.008], [2.944, 2.227, 19.064], [4.395, -0.065, 19.959], [2.947, 5.871, 19.882], [5.817, 6.084, 19.836], [1.492, 0.132, 20.018]]}, "structure_relaxed_in_r2scan": {"lattice_angstrom": [[5.808, 0.0, 0.0], [2.884, 11.902, 0.0], [2.77, 5.164, 35.387]], "species": ["Al", "Ti", "Al", "Ti", "Al", "Al", "Al", "Al", "Al", "Ti", "O", "Ti", "Al", "O", "Al", "Ti", "Ga", "O", "O", "Ga", "O", "Ga", "O", "O", "O", "Ga", "O", "O", "Ga", "Ga", "Ga", "O", "O", "O", "O", "Ga", "O", "O", "O", "O", "O", "Ga", "Ga", "O", "Ga", "Ga", "Ga", "Ga", "Ga", "Ga", "O", "O", "O", "O", "O", "O", "Ga", "Ga", "Ga", "Ga", "O", "O", "O", "O", "O", "O", "Ga", "Ga", "Ga", "Ga", "O", "O", "O", "O", "O", "O", "Ga", "Ga", "Ga", "Ga", "O", "O", "O", "O", "O", "O", "Ga", "Ga", "Ga", "Ga", "O", "O", "O", "O", "O", "O", "Ga", "Ga", "Ga", "Ga", "O", "O", "O", "O", "O", "O", "Ga", "Ga", "Ga", "Ga", "O", "O", "O", "O", "O", "O", "Ga", "Ga", "Ga", "Ga", "O", "O", "O", "O", "O", "O", "Ga", "Ga", "Ga", "Ga", "O", "O", "O", "O", "O", "O", "Ga", "Ga", "O", "Ga", "O", "Ga", "O", "O", "O", "O", "Ga", "O", "O", "O", "Ga", "O", "Ga", "Ga", "O", "O", "O", "O", "O", "Ga", "Ga", "O", "Ga", "O", "Ga", "O", "Ti", "Al", "Al", "Ti", "O", "Ti", "Al", "Al", "Al", "Al", "Al", "Ti", "Al", "Ti", "Al", "Ti", "Ti", "Al", "Al", "Al", "Al", "Al", "Al", "Al", "Al", "Ti", "Ti", "Ti", "Ti", "Al", "Al", "Al", "Al", "Al", "Al", "Al", "Al", "Ti", "Ti"], "cartesian_positions_angstrom": [[5.902, 4.638, -14.523], [3.017, 4.45, -14.516], [4.378, 10.678, -14.43], [7.138, 10.608, -14.523], [4.588, 2.367, -13.638], [2.871, 8.592, -13.596], [5.834, 8.394, -13.712], [1.53, 2.337, -13.533], [7.334, 6.154, -12.881], [4.341, 6.449, -12.754], [5.862, 1.885, -12.328], [5.664, -0.299, -12.433], [2.973, 0.202, -12.15], [2.509, 1.974, -11.873], [3.01, 3.895, -11.827], [4.613, 9.438, -11.6], [7.628, 9.679, -10.841], [4.398, 11.564, -11.059], [4.267, 0.145, -10.866], [5.646, 5.09, -10.864], [4.328, 7.77, -10.69], [2.711, 6.718, -10.696], [1.506, 3.96, -10.606], [4.205, 3.819, -10.475], [7.172, 7.942, -10.336], [1.065, 2.129, -10.628], [5.62, 9.758, -9.621], [8.439, 10.099, -9.107], [4.257, 10.934, -9.219], [4.226, 0.997, -9.236], [5.659, 7.8, -9.175], [5.768, 5.886, -9.138], [5.912, 1.742, -9.129], [2.674, 2.01, -9.07], [2.832, 5.903, -9.024], [2.993, 4.006, -8.988], [4.383, 11.823, -7.63], [4.233, 0.019, -7.639], [4.486, 7.941, -7.616], [7.099, 8.084, -7.573], [1.543, 3.841, -7.574], [5.784, 4.871, -7.632], [2.868, 7.053, -7.613], [4.211, 3.918, -7.516], [7.416, 10.021, -7.526], [1.358, 1.852, -7.577], [4.377, 10.831, -6.08], [4.329, 1.059, -6.105], [2.972, 4.068, -6.05], [5.703, 7.832, -6.094], [2.771, 9.956, -6.038], [5.956, 1.899, -6.085], [5.951, 9.85, -6.087], [2.747, 2.043, -6.056], [2.841, 6.007, -6.084], [5.841, 5.9, -6.093], [5.802, 4.873, -4.557], [2.89, 7.029, -4.557], [7.328, 10.013, -4.557], [1.364, 1.888, -4.557], [4.192, 3.996, -4.557], [4.5, 7.906, -4.557], [1.58, 3.888, -4.557], [7.111, 8.013, -4.557], [4.309, 0.045, -4.557], [4.382, 11.857, -4.557], [4.339, 10.824, -3.038], [4.352, 1.078, -3.038], [2.982, 4.062, -3.038], [5.709, 7.839, -3.038], [2.729, 9.947, -3.038], [5.962, 1.955, -3.038], [5.926, 9.839, -3.038], [2.766, 2.062, -3.038], [2.847, 5.996, -3.038], [5.844, 5.906, -3.038], [5.802, 4.873, -1.519], [2.89, 7.029, -1.519], [7.328, 10.013, -1.519], [1.364, 1.888, -1.519], [4.192, 3.996, -1.519], [4.5, 7.906, -1.519], [1.58, 3.888, -1.519], [7.111, 8.013, -1.519], [4.309, 0.045, -1.519], [4.382, 11.857, -1.519], [4.339, 10.824, 0.0], [4.352, 1.078, 0.0], [2.982, 4.062, 0.0], [5.709, 7.839, 0.0], [2.729, 9.947, 0.0], [5.962, 1.955, 0.0], [5.926, 9.839, 0.0], [2.766, 2.062, 0.0], [2.847, 5.996, 0.0], [5.844, 5.906, 0.0], [5.802, 4.873, 1.519], [2.89, 7.029, 1.519], [7.328, 10.013, 1.519], [1.364, 1.888, 1.519], [4.192, 3.996, 1.519], [4.5, 7.906, 1.519], [1.58, 3.888, 1.519], [7.111, 8.013, 1.519], [4.309, 0.045, 1.519], [4.382, 11.857, 1.519], [4.339, 10.824, 3.038], [4.352, 1.078, 3.038], [2.982, 4.062, 3.038], [5.709, 7.839, 3.038], [2.729, 9.947, 3.038], [5.962, 1.955, 3.038], [5.926, 9.839, 3.038], [2.766, 2.062, 3.038], [2.847, 5.996, 3.038], [5.844, 5.906, 3.038], [5.802, 4.873, 4.557], [2.89, 7.029, 4.557], [7.328, 10.013, 4.557], [1.364, 1.888, 4.557], [4.192, 3.996, 4.557], [4.5, 7.906, 4.557], [1.58, 3.888, 4.557], [7.111, 8.013, 4.557], [4.309, 0.045, 4.557], [4.382, 11.857, 4.557], [4.364, 10.851, 6.117], [4.318, 1.071, 6.083], [2.987, 4.062, 6.091], [5.722, 7.849, 6.041], [2.728, 10.025, 6.095], [5.927, 1.946, 6.053], [5.947, 9.877, 6.052], [2.738, 2.042, 6.087], [2.846, 5.995, 6.089], [5.851, 5.901, 6.072], [1.286, 1.866, 7.54], [7.33, 10.081, 7.59], [4.469, 7.986, 7.493], [5.839, 4.831, 7.579], [7.148, 8.082, 7.551], [2.894, 7.04, 7.618], [1.609, 3.806, 7.577], [4.221, 3.944, 7.608], [4.44, 11.866, 7.67], [4.281, 0.118, 7.655], [5.696, 7.88, 8.945], [5.897, 5.992, 8.967], [5.93, 9.885, 9.023], [2.969, 6.043, 9.132], [3.08, 4.13, 9.172], [2.659, 10.237, 9.216], [4.375, 10.888, 9.29], [4.506, 0.983, 9.255], [0.343, 1.788, 9.178], [3.161, 2.182, 9.688], [1.592, 3.994, 10.335], [7.17, 7.926, 10.509], [4.545, 8.1, 10.471], [7.225, 9.856, 10.623], [6.066, 5.218, 10.647], [4.426, 4.214, 10.677], [3.074, 6.896, 10.841], [4.611, 11.69, 10.951], [1.224, 2.253, 10.922], [4.461, 0.567, 11.175], [4.28, 2.558, 11.589], [5.765, 7.713, 11.771], [5.966, 11.705, 12.235], [3.194, 11.979, 12.464], [3.085, 9.906, 12.483], [4.503, 5.467, 12.707], [1.579, 5.746, 12.85], [7.307, 9.534, 13.34], [5.966, 3.422, 13.603], [4.469, 9.498, 13.559], [3.024, 3.534, 13.679], [1.686, 1.355, 14.457], [4.505, 1.298, 14.431], [5.917, 7.443, 14.443], [3.024, 7.234, 14.506], [5.939, 11.007, 15.222], [1.542, 4.999, 15.434], [4.454, 5.163, 15.434], [3.005, 11.158, 15.394], [7.346, 8.911, 16.225], [2.987, 2.897, 16.327], [4.427, 8.894, 16.269], [5.881, 2.891, 16.3], [1.534, 0.642, 17.189], [5.845, 6.641, 17.188], [2.935, 6.782, 17.246], [4.421, 0.792, 17.232], [2.937, 10.323, 18.095], [4.366, 4.411, 18.109], [1.449, 4.554, 18.156], [5.836, 10.467, 18.112], [4.355, 8.216, 19.044], [5.78, 2.291, 19.031], [7.264, 8.223, 19.02], [2.899, 2.304, 19.068], [4.323, 0.017, 19.93], [2.877, 5.956, 19.956], [5.756, 6.121, 20.0], [1.431, 0.18, 19.929]]}}], "notes_on_the_results": {"notes": ["at electron barriers under 0.31 eV the Fermi level is inside r²SCAN's own conduction band, whose electrons may hold the barrier up", "the search could add or remove atoms at the chemical potentials given, as if from a reservoir, and the interface energy includes what that gained; had the two crystals been their only source, with pure elements left over, the same cells would give 0.97 J/m², or less if those elements reacted in turn", "the valence edge is the highest level on the k-mesh, without spin–orbit coupling, so the gap and the hole barrier may be a little over this method's converged values"]}, "run_times": ["structure search with the learned potential PET-MAD (205 atoms): 1,199 s on 16 vCPUs (AMD EPYC).", "r²SCAN relaxation (205 atoms): 480 s on 16 vCPUs (Intel Xeon).", "r²SCAN single point (205 atoms): 993 s on 16 vCPUs (AMD EPYC)."]}